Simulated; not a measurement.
{"formula": "Mn2Mo3O8", "space_group": "P6_3mc", "property": "relaxed structure and ground state", "method": {"name": "r²SCAN+D4", "program": "dft", "in_general": "The crystal is relaxed with density functional theory in a plane-wave PAW code, using r²SCAN+D4, with spin. That is r²SCAN, a meta-GGA functional, with the D4 correction for dispersion forces. DFT starts from a learned potential's guess (PET-MAD or PET-OMat) where that lies near the starting structure, and from the starting structure too where the guess goes far. A few collinear magnetic orders are tried wherever a moment survives, and the relaxation keeps the starting symmetry unless such an order lowers it. All this is at 0 K, for perfectly ordered crystals, without zero-point energy, spin–orbit coupling or a Hubbard U. D4 adds an attraction between pairs of atoms, whose strength goes by their elements, their numbers of neighbours and their estimated charges, and a term for triples. For many elements the pairs' strength can change abruptly with the number of neighbours, which put steps of up to 40 meV per atom in the energies of their measured crystals as we scaled the cells. Such steps turned up with Be, Na, Mg, K, Ca, Cr, Mn, Fe, Co, Ni, Rb, Sr, Tc, Ru, Pd, In, Sn, Cs, Ba, Eu, Re, Os, Tl and Pb, though seldom with some of them. Smaller ones, of up to about 7 meV per atom, also turned up with some of the other elements, most often Mo and W."}, "notes": ["The dispersion term of r²SCAN+D4 can change abruptly with an atom's number of neighbours. As we scaled measured crystals' cells, this put steps of up to 36 meV per atom in the energies of some with Mn. We didn't check this crystal or its elements' references for such a step. One could make its cell and energy wrong."], "structure": {"cell": {"a": 5.771, "c": 10.187}, "sites": [["Mn", "2b", "1/3", "2/3", 0], ["Mn", "2b", "1/3", "2/3", 0.4367], ["Mo", "6c", 0.1453, 0.8547, 0.702], ["O", "2a", 0, 0, 0.0629], ["O", "2b", "1/3", "2/3", 0.8037], ["O", "6c", 0.1644, 0.8356, 0.3182], ["O", "6c", 0.4883, 0.5117, 0.591]], "relaxed_in": "r²SCAN+D4", "starting_structure": "a measured one from the Crystallography Open Database", "before_relaxation": {"space_group": "P6_3mc", "cell": {"a": 5.8, "c": 10.242}, "sites": [["Mn", "2b", "1/3", "2/3", 0], ["Mn", "2b", "1/3", "2/3", 0.4382], ["Mo", "6c", 0.1459, 0.8541, 0.702], ["O", "2a", 0, 0, 0.0642], ["O", "2b", "1/3", "2/3", 0.8036], ["O", "6c", 0.1646, 0.8354, 0.3166], ["O", "6c", 0.4874, 0.5126, 0.5918]]}}, "values": {"volume_Å3_per_atom": 11.3, "density_g_per_cm3": 5.94, "formation_energy_eV_per_atom": -2.15, "band_gap_eV": 1.06, "least_direct_gap_eV": 1.13, "magnetic_order": "ferrimagnetic", "net_spin_moment_μB_per_formula_unit": 0.0, "largest_atomic_spin_moment_μB": 4.05}, "measured": ["Measured at an unlisted temperature: a = 5.800 Å and c = 10.242 Å (Abe et al., Journal of Solid State Chemistry, 2009; COD 1563739). The relaxed volume is 1.5% smaller. In the measured cell, the relaxed fractional coordinates put every atom within 0.02 Å of its measured place."], "notes_on_the_results": {"notes": ["Relaxed Mn₂Mo₃O₈: space group P6_3mc, 26 atoms in the primitive cell, 11.30 Å³ per atom, 5.94 g/cm³", "Neighbours: Mn1 has 4 O (1 at 2.00 and 3 at 2.01 Å) [MnO₄ tetrahedron, angles 100 to 117°]. Mn2 has 6 O (3 at 2.08 and 3 at 2.21 Å) [MnO₆ octahedron, angles 75 to 97°]. Mo has 6 O at 1.96 to 2.15 Å and 2 Mo at 2.52 Å [MoO₆ octahedron, angles 78 to 101°]. O1 has 3 Mo at 2.03 Å. O2 has 1 Mn at 2.00 Å and 3 Mo at 2.15 Å. O3 has 2 Mo at 1.96 Å and 1 Mn at 2.08 Å. O4 has 2 Mn at 2.01 and 2.21 Å and 2 Mo at 2.07 Å. The shortest Mn–Mo distance is 3.29 Å and Mn–Mn 3.39 Å.", "DFT ends in this structure from the starting structure. From a learned potential's guess it ends with 20 of the 26 atoms over 0.15 Å from their places here, by up to 0.50 Å for O, in a cell that is strained by up to 5%, and with other spins. That is 1584 meV higher for all 26 atoms together, though on another k-mesh.", "Formation energy: −2.150 eV per atom, from antiferromagnetic δ-Mn (space group Im-3m, not its usual form), bcc Mo (space group Im-3m) and O₂ molecules.", "Magnetism: ferrimagnetic, with no net moment. Spins are opposed in all of the Mn1–Mn2 pairs at 3.39 Å and in all at 4.45 Å. The moments within atomic spheres, whose radii are about 0.4 of each atom's shortest bond and so grow with it, are Mn1 3.91, Mn2 −4.05, O2 0.03 μB.", "This is the lowest state found from 11 collinear starts. On the structure relaxed from parallel spins, rougher runs with fewer k-points give the states these energies in meV per Mn, by the share of pairs that are opposed: this order (all of Mn1–Mn2 at 3.40 Å, all at 4.43 Å and none of Mn1–Mn1 at 6.09 Å), −19.1; all of Mn1–Mn2 at 3.40 Å, none at 4.43 Å and all of Mn1–Mn1 at 6.09 Å, −17.7; 2/3 of Mn1–Mn2 at 3.40 Å, all at 4.43 Å and 1/3 of Mn1–Mn1 at 6.09 Å, −15.2; parallel, 0. With each relaxed and with the full k-points, this state lies 20 meV per Mn below parallel spins. The list leaves out further states, from −15.0 up.", "Band gap (r²SCAN+D4): 1.06 eV, from the top of the valence bands at M in the spin of the negative moments to the bottom of the conduction bands at a point near k = (0.45, 0, 0) in the other. At their nearest, the two edges' k-points lie 0.06 Å⁻¹ apart. The least direct gap within one spin is 1.13 eV, at M. Here k is in the reciprocal axes of the conventional cell."]}, "run_times": {"this_calculation": ["r²SCAN+D4 single point, 24 runs (26 atoms, spin-polarised): from 11 s (32 k-points, light settings) to 39 s (4×4×4 k-mesh, light settings) on 4 vCPUs (AMD EPYC), summing to 9.7 min.", "r²SCAN+D4 single point, 35 runs (spin-polarised): from 8 s (26 atoms, 75 k-points, light settings) to 60 s (52 atoms, 72 k-points) on 16 vCPUs, summing to 17 min.", "r²SCAN+D4 relaxation, 9 runs (spin-polarised): from 16 s (26 atoms, 48 k-points, 7 steps) to 4.5 min (52 atoms, 45 k-points, 14 steps) on 16 vCPUs, summing to 7.8 min.", "r²SCAN+D4 single point with band energies, 3 runs (26 atoms, 196 k-points, spin-polarised): from 25 s (bands at 10 k-points) to 27 s (bands at 17 k-points) on 16 vCPUs (AMD EPYC), summing to 79 s.", "Together these used 7.6 vCPU-hours."]}}